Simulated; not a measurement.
{"formula": "Sb2Se3", "space_group": "Pnma", "property": "relaxed structure and ground state", "method": {"name": "revTPSS", "program": "VASP 6.6.1", "in_general": "The crystal is relaxed with density functional theory in VASP, a plane-wave PAW code, using revTPSS, a meta-GGA functional, with spin. DFT starts from a learned potential's guess (PET-MAD or PET-OMat) where that lies near the starting structure, and from the starting structure too where the guess goes far. A few collinear magnetic orders are tried wherever a moment survives, and the relaxation keeps the starting symmetry unless such an order lowers it. All this is at 0 K, for perfectly ordered crystals, without zero-point energy, spin–orbit coupling, a Hubbard U or long-range dispersion forces. VASP gives the energies, forces and stresses, and our own optimiser moves the atoms and the cell, with the stress corrected for the finite cutoff.", "caveats": ["In our tests this functional took one or more elements, which it isn't run on, to energies that seem too low by over 0.1 eV per atom. A compound could do the same."]}, "structure": {"cell": {"a": 12, "b": 3.98, "c": 11.578}, "sites": [["Sb", "4c", 0.0297, 0.25, 0.1721], ["Sb", "4c", 0.3531, 0.25, 0.9627], ["Se", "4c", 0.0513, 0.25, 0.6293], ["Se", "4c", 0.2117, 0.25, 0.3059], ["Se", "4c", 0.3707, 0.25, 0.554]], "relaxed_in": "revTPSS", "starting_structure": "a measured one from the Crystallography Open Database", "before_relaxation": {"space_group": "Pnma", "cell": {"a": 11.68, "b": 3.98, "c": 11.58}, "sites": [["Sb", "4c", 0.0305, 0.25, 0.172], ["Sb", "4c", 0.3522, 0.25, 0.9603], ["Se", "4c", 0.0534, 0.25, 0.6268], ["Se", "4c", 0.2132, 0.25, 0.3065], ["Se", "4c", 0.3698, 0.25, 0.5566]]}}, "values": {"volume_Å3_per_atom": 27.65, "density_g_per_cm3": 5.77, "formation_energy_eV_per_atom": -0.292, "band_gap_eV": 0.99, "least_direct_gap_eV": 0.99, "magnetic_order": "none"}, "measured": ["Measured at an unlisted temperature: a = 11.680 Å, b = 3.980 Å and c = 11.580 Å (Zeitschrift für anorganische und allgemeine Chemie 263, 280, 1953; COD 1537807). The relaxed volume is 2.7% larger. In the measured cell, the relaxed fractional coordinates put every atom within 0.04 Å of its measured place."], "notes_on_the_results": {"notes": ["Relaxed Sb₂Se₃: space group Pnma, 20 atoms in the primitive cell, 27.65 Å³ per atom, 5.77 g/cm³", "Neighbours: Sb1 has 6 Se (3 at 2.68 to 2.69 and 3 at 3.19 to 3.24 Å) [1 more Se at 3.82 Å]. Sb2 has 5 Se (1 at 2.61, 2 at 2.80 and 2 at 3.00 Å) [SbSe₅ square pyramid; 2 more Se at 3.51 Å]. Se1 has 5 Sb (1 at 2.61, 2 at 3.00 and 2 at 3.19 Å). Se2 has 3 Sb (1 at 2.68 and 2 at 2.80 Å). Se3 has 3 Sb (2 at 2.69 and 1 at 3.24 Å, the nearest two 95° apart). The shortest Sb–Sb distance is 3.98 Å.", "The strongest bonds, judged by their lengths, form chains, and the shortest contact between those is Sb–Se at 3.24 Å.", "Formation energy: −0.292 eV per atom, from rhombohedral Sb (space group R-3m) and trigonal Se (space group P3_121).", "Magnetism: no moments survive from a start with parallel spins.", "Band gap (revTPSS): 0.99 eV, direct, at a point near k = (0, 0, 0.22). Here k is in the reciprocal axes of the conventional cell."]}, "run_times": {"this_calculation": ["VASP, revTPSS single point (20 atoms, 12 k-points, spin-polarised, light settings): 3.8 h on 4 vCPUs (Intel Xeon).", "The learned potential PET-OMat, finite-difference Hessian to precondition DFT's relaxation, 3 runs (20 atoms): 10 to 24 s each on 4 vCPUs, summing to 48 s.", "VASP, revTPSS relaxation, 3 runs (20 atoms): from 8.2 min (12 k-points, 3 steps) to 30 min (12 k-points, 7 steps) on 16 vCPUs (AMD EPYC), summing to 56 min.", "VASP, revTPSS single point with band energies (20 atoms, 20 k-points, bands at 117 k-points): 46 min on 16 vCPUs (Intel Xeon).", "Together these used 42 vCPU-hours."]}}